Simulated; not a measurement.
{"formula": "ZrO2", "space_group": "Pca2_1", "property": "surface energy and band edges", "of": {"face": "(1 0 0)", "termination": "O, with O at 0.50 Å and Zr at 1.05 Å beneath it as cut"}, "method": {"name": "r²SCAN on a slab", "program": "dft"}, "notes": ["The cut breaks 23.2 Zr–O (2.16 to 2.27 Å) bonds per nm², for the two new faces together.", "The slab is bare and stoichiometric. A learned potential (PET-OMat) chose its cut and starting positions, from which r²SCAN relaxed it.", "The remaining notes are on the crystal's structure and ground state.", "The gap in r²SCAN is typically 20 to 30% too narrow, by our tests."], "caution": "Some of these results are doubtful; see the notes after them.", "structure": {"cell": {"a": 5.287, "b": 5.073, "c": 5.098}, "sites": [["Zr", "4a", 0.0306, 0.2335, 0], ["O", "4a", 0.1341, 0.4322, 0.3584], ["O", "4a", 0.2294, 0.9636, 0.7512]], "relaxed_in": "r²SCAN", "starting_structure": "a calculated one from the Materials Project", "slab": {"atoms": 24, "thickness_A": 10.6, "surface_cell": {"a": 5.07, "b": 5.1, "gamma": 90.0}}}, "values": {"surface_energy_J_per_m2": null, "ionisation_energy_eV": null, "electron_affinity_eV": null}, "ground_state": {"method": "r²SCAN", "program": "dft", "energy_above_hull_meV_per_atom": 17, "magnetic_order": "none"}, "notes_on_the_results": {"notes": ["More than 3.5 Å below the face, neighbouring atoms move 0.7 Å against each other as the slab relaxes, so it may no longer be a piece of this crystal. So its figures are unreliable, and none is given as a value.", "The remaining notes are on the crystal's structure and ground state.", "The crystal lies 17 meV per atom above another structure of this formula, a measured one (COD 2300296) in space group P2_1/c."], "on_the_method": {"known_error": "None applies, since it gives no value."}}, "run_times": {"this_property": ["The learned potential PET-OMat, first guess at the structure, which DFT may not use (12 atoms): 16 s on 4 vCPUs (AMD EPYC).", "The learned potential PET-OMat, screening and relaxations of candidate slabs, 4 runs (at most 128 atoms): from 65 s (1 face) to 4.5 min (12 faces) on 16 vCPUs, summing to 8.2 min.", "r²SCAN relaxation in a fixed cell, 5 runs (cell with vacuum): from 43 s (36 atoms, 12 k-points, 6 steps) to 2.2 min (60 atoms, 12 k-points, 7 steps) on 16 vCPUs (AMD EPYC), summing to 7.5 min.", "r²SCAN single point, 9 runs: from 10 s (12 atoms, 80 k-points) to 1.7 min (36 atoms, 16 k-points, cell with vacuum) on 4 vCPUs, summing to 5.9 min.", "r²SCAN single point (60 atoms, 12 k-points, cell with vacuum): 24 s on 16 vCPUs (AMD EPYC).", "r²SCAN single point with band energies, 2 runs (cell with vacuum): 1.7 min (60 atoms, 12 k-points, bands at 22 k-points) and 2.1 min (48 atoms, 16 k-points, bands at 28 k-points) on 16 vCPUs.", "r²SCAN single point with band energies, 2 runs (12 atoms, bands at 1 k-point): 4 s (36 k-points) and 5 s (54 k-points) on 4 vCPUs (AMD EPYC).", "HSE06 single point with band energies (12 atoms, 36 k-points, bands at 3 k-points): 17 s on 16 vCPUs (AMD EPYC).", "HSE06 single point, 2 runs (36 atoms, cell with vacuum): 94 s (9 k-points) and 3.0 min (6 k-points) on 16 vCPUs (AMD EPYC).", "Together these used 7.0 vCPU-hours.", "These runs were for 3 cuts of its faces together."]}}